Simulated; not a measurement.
{"fragment": "Ir(cod)Cp", "formula": "IrC13H17", "covered_by": "H*, 10 in the cell, or 5.5 a nm²", "abbreviations": {"cod": "1,5-cyclooctadiene, C8H12", "Cp": "cyclopentadienyl, C5H5"}, "face": "Ir(211)", "about": "Part of a network of reactions for the thermal atomic layer deposition of Ir on itself. The slab was cut from the crystal at rev-vdW-DF2's lattice (a = 3.859 Å), and is 8.5 Å thick, with its lowest 50% of atoms held. It has (111) terraces three atoms wide, between (100) steps. In rev-vdW-DF2's tests of this slab with Cl, CO and an adatom, a finer k-mesh than the energies' moved an energy of adsorption by up to 0.008 eV (0.4%), a wider cell (where the site was the same) by 0.009 eV (0.5%), and more held layers by 0.02 eV (1.2%), where the percentages are of those energies' mean size.", "method": "Plane-wave PAW DFT in our DFT code. rev-vdW-DF2 made the structures and vibrations, from starts that learned potentials proposed, and r²SCAN+rVV10, optB88-vdW and RPBE are single points on those structures. optB88-vdW is close kin to rev-vdW-DF2, so their agreement shows little. RPBE has no dispersion, so it binds large fragments too weakly, to the slab and to each other. A star marks what is adsorbed. Energies are electronic, with no zero-point energy unless they say so. PET-MAD ran with D3 dispersion. The slab is Ir120, with its lowest 60 atoms held, in a cell of 1.82 nm² by 30 Å, with a dipole correction. Its k-mesh is 2×2 shifted for structures and 2×2 shifted for energies, which are extrapolated from a Gaussian smearing of 0.2 eV. Each energy had a search for lower electronic states. rev-vdW-DF2's also tested for a magnet, and the other methods have spin only where it found one. In a bond or a structure the slab's atoms are marked (s) and the layer's (l), and z is from the slab's highest atom under the layer alone. Atoms count as bonded within 1.22 times the sum of their covalent radii plus 0.1 Å, and hollows of different stacking aren't told apart. Wavenumbers are with the slab held still, so by the reduced mass the stretch of a bond to one of its atoms is too low, by up to about half where that atom is much the lighter. The layer is held still too, so the stretch of a heavy atom's bond to one of its light atoms can be several times too low. The layer's copies are spectators, and whatever the equation names is added to them. Every structure has that same count, which stay whole on the slab but are arranged anew, and its energy is taken against the layer alone, as its own search arranged it, which needn't be the lowest way. What is added can squeeze the spectators into the rest of a small cell, which can cost more than on a wide face at this coverage. Only a metal atom that is added, bare or in a complex, may bond to spectators, and not if one of its ligands is their like. Any other bond to one counts as another species, and so as another step. Whether such a layer would form, or last at a process's temperature, isn't tested here.", "the_layer_alone_in_rev-vdW-DF2": {"copies_by_their_bonds": {"H to 2 Ir": 10}}, "known_errors": ["Against 9 binding energies of H, O and small molecules on Ru, Rh and Ir, derived from measurements, the mean absolute error was 0.33 eV (29% of the mean size) in rev-vdW-DF2, 0.49 (43%) in r²SCAN+rVV10, 0.33 (29%) in optB88-vdW and 0.29 (25%) in RPBE. In rev-vdW-DF2, all of them were too strong. RPBE's error is mostly that of NH₃ and two alkanes, which it binds too weakly or not at all. In rev-vdW-DF2, 7 differences between them of over 0.2 eV (0.61 on average) were 25% off, and 100% had the right sign. So rev-vdW-DF2 missed our pass mark (0.2 eV and 25%, with differences under 50% off and 85% right in sign). Trends between faces are barely tested. No measured case had a halogen, a precursor or a large ligand, or was on Mo or a compound.", "In all 26 whole reactions that were checked against tabulated enthalpies (of metal halides, carbonyls and RuO₄), all four methods put the way from the gaseous precursor to the film too far uphill, by a mean 1.6 to 1.9 eV a molecule (47% to 57% of the mean size). Their spread doesn't show this error, and how it's shared among the steps is unknown.", "That check is of clean faces. Among spectators only two values were checked, water's binding among O on Ru and CO's barrier to burning among O on Rh (with 0.44 of a layer, against the measured 0.5), and the mean absolute error was 0.18 eV (20% of the mean size) in rev-vdW-DF2, 0.33 (37%) in r²SCAN+rVV10, 0.18 (21%) in optB88-vdW and 0.27 (30%) in RPBE. These are too few for a pass.", "A lower arrangement may exist. A fragment that is no step's reactant has seldom had such a start.", "Of 161 random states and tops on covered faces, a search twice as long from another seed found one lower by over 0.1 eV for 29 (18%), by 1.12 eV at most, and only a higher one for 25. It found one for 1 of the 2 that had none.", "In 14 random cases with no spin in the narrower cells, VASP's r²SCAN+rVV10 gave the saddles' heights over their two ends within 0.008 eV of this program's on average (1.0% of their mean size), and 0.04 eV at worst."], "search": "The learned potential PET-MAD relaxed 56 starts, and then 72 changes to the lowest. The starts brought the free molecule down onto the layer or into a hole in it, or took its poses from the clean face, so a lower form may lie behind a barrier. One more had DFT's state on the clean face, held while the spectators settled. Another learned potential relaxed the lowest again. DFT relaxed 7 of the proposed structures. The given state is from one that was taken from the path of a step.", "reaction": "Ir(cod)Cp(g) → Ir(cod)(Cp)*", "its_energy_eV": {"covered": {"rev-vdW-DF2": -2.85, "r²SCAN+rVV10": -3.41, "optB88-vdW": -2.78, "RPBE": 0.11, "range": "3.52 eV, 154% of their mean size (0.63 eV without RPBE)", "signs": "differ, but only by RPBE's"}, "clean": {"rev-vdW-DF2": -4.24, "r²SCAN+rVV10": -4.94, "optB88-vdW": -4.05, "RPBE": -0.86}}, "entrance": "PET-MAD pressed the molecule through the layer onto the slab and lifted it off in several ways, and DFT relaxed only the highest point of the lowest one or two, with the height of its centre held and springs that keep its bonds from stretching far, which can raise it. A point whose layer then moved by over 0.8 Å is passed over, so the easiest way in may be lower. It lay 2.1 Å from the slab, and at -1.06 eV against the free molecule in rev-vdW-DF2. So no clear barrier over the gas was seen, but the potential may hide one further in. In rev-vdW-DF2 it takes 1.6 eV/Å to hold it there, so it's on a steep slope, and the top lies elsewhere. The layer moved by up to 0.3 Å in that relaxation, so a point further in may lie higher.", "in_rev-vdW-DF2": {"bonded": "Ir to 2 Ir; C to 1 Ir (×4); Ir to a spectator's H", "bonded_on_the_clean_face": "Ir to 5 Ir; C to 1 Ir (×5)", "bonds_to_the_slab_Å": {"Ir1–Ir(s)": [2.68, 2.79], "C22–Ir(s)": [2.15], "C26–Ir(s)": [2.14], "C28–Ir(s)": [2.21], "C30–Ir(s)": [2.24]}, "own_bonds_Å": {"Ir1–C2": 2.19, "Ir1–C4": 2.23, "C2–C4": 1.42, "C4–C6": 1.52, "C6–C9": 1.54, "Ir1–C12": 2.2, "C9–C12": 1.51, "Ir1–C14": 2.18, "C12–C14": 1.41, "C14–C16": 1.52, "C2–C19": 1.51, "C16–C19": 1.55, "Ir1–C24": 2.21, "C22–C24": 1.5, "C24–C26": 1.5, "C26–C28": 1.5, "C22–C30": 1.49, "C28–C30": 1.43}, "bader_charge_e": 0.26, "bader_charges_e": {"Ir1": 0.4, "C2": -0.07, "C4": -0.09, "C6": 0.04, "C9": 0.03, "C12": -0.09, "C14": -0.07, "C16": 0.04, "C19": 0.05, "C22": -0.09, "C24": -0.05, "C26": -0.1, "C28": -0.09, "C30": -0.09}, "work_function_eV": {"the_layer_alone": 5.71, "with_it": 4.47}, "wavenumbers_cm-1": "49 61 83 109 112 117 141 167 202 221 232 240 271 298 325 359 381 420 445 450 483 496 576 597 633 672 690 735 741 777 791 806 817 832 852 859 868 873 903 909 915 933 948 960 966 977 995 1007 1018 1030 1037 1050 1090 1152 1160 1171 1189 1200 1220 1224 1225 1259 1273 1276 1284 1304 1314 1341 1346 1348 1392 1430 1431 1445 1449 1459 2835 2902 2919 2921 2947 2949 2970 2987 2990 2992 3017 3019 3026 3032 3047 3075 3086", "to_the_nearest_spectators_Å": ["Ir1–H(l) 1.78", "H13–H(l) 2.39", "H7–H(l) 2.45"], "structure_Å": "Ir1 0.00 0.00 1.56; C2 0.69 -1.24 3.23; H3 0.35 -2.27 3.05; C4 1.84 -0.82 2.51; H5 2.28 -1.54 1.81; C6 2.80 0.21 3.08; H7 3.80 0.01 2.67; H8 2.87 0.07 4.17; C9 2.41 1.66 2.74; H10 3.04 2.00 1.90; H11 2.62 2.34 3.58; C12 0.96 1.82 2.33; H13 0.77 2.63 1.61; C14 -0.10 1.45 3.18; H15 -1.04 2.00 3.06; C16 0.15 0.87 4.57; H17 1.04 1.35 4.99; H18 -0.69 1.14 5.23; C19 0.33 -0.67 4.58; H20 -0.59 -1.16 4.93; H21 1.11 -0.96 5.31; C22 -2.44 -1.79 1.91; H23 -2.19 -2.69 2.49; C24 -1.98 -0.46 2.43; H25 -1.81 -0.41 3.51; C26 -2.96 0.53 1.88; H27 -3.12 1.46 2.44; C28 -4.19 -0.23 1.50; H29 -5.19 0.17 1.63; C30 -3.87 -1.63 1.51; H31 -4.61 -2.42 1.64; Ir(s) -1.98 0.92 0.02; Ir(s) -1.43 -1.83 0.02; Ir(s) -3.91 -0.89 -0.60; H(l) 0.06 -1.65 0.89; H(l) -0.84 3.79 0.28; H(l) 5.35 0.99 1.04"}, "doubts": ["Some of these results are doubtful; see the notes after them."], "notes_on_the_results": {"doubts": ["Ir(cod)(Cp)* has a ring that lies on the surface, and holds its Ir by only one carbon, so it's well on the way to splitting.", "Ir(cod)(Cp)* on the clean face has a ring that lies on the slab, and holds its Ir by only one carbon, so it's well on the way to splitting."]}, "run_times": ["a search for a fragment's layers with the learned potential PET-MAD (163 atoms): 3,599 s on 16 vCPUs (AMD EPYC).", "anneals by molecular dynamics, and relaxations with a learned potential, and not DFT (130 atoms): 64 s on one shared H100.", "relaxations with a learned potential, and not DFT, 2 runs (130 to 161 atoms): 1 s each on one shared H100.", "rev-vdW-DF2 relaxation of a slab in our DFT code, 11 runs (130 to 161 atoms): 131 to 1,875 s each on 16 vCPUs (AMD EPYC, Intel Xeon).", "rev-vdW-DF2 single point on a slab in our DFT code, with a search for lower electronic states, 7 runs (130 to 161 atoms): 92 to 670 s each on 16 vCPUs (AMD EPYC, Intel Xeon).", "a search for a fragment's poses with the learned potential PET-MAD (151 atoms): 768 s on 16 vCPUs (AMD EPYC).", "a search for a fragment's poses among spectators with the learned potential PET-MAD (161 atoms): 1,756 s on 16 vCPUs (Intel Xeon).", "a search for spectators' places around a held fragment with the learned potential PET-MAD (161 atoms): 171 s on 16 vCPUs (Intel Xeon).", "r²SCAN+rVV10 single point on a slab in our DFT code, with a search for lower electronic states, 4 runs (130 to 161 atoms): 235 to 363 s each on 16 vCPUs (AMD EPYC).", "optB88-vdW single point on a slab in our DFT code, with a search for lower electronic states, 4 runs (130 to 161 atoms): 80 to 390 s each on 16 vCPUs (AMD EPYC, Intel Xeon).", "RPBE single point on a slab in our DFT code, with a search for lower electronic states, 4 runs (130 to 161 atoms): 65 to 192 s each on 16 vCPUs (AMD EPYC, Intel Xeon).", "rev-vdW-DF2 force constants of an adsorbate by finite differences in our DFT code, 6 runs (161 atoms): 1,361 to 3,068 s each on 16 vCPUs (AMD EPYC, Intel Xeon).", "rev-vdW-DF2 relaxation with a molecule's height held in our DFT code, with the learned potential PET-MAD choosing the steps, 2 runs (161 atoms): 681 to 949 s each on 16 vCPUs (AMD EPYC)."]}